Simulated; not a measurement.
{"formula": "Ca3P6O6N8", "space_group": "P-3", "property": "Seebeck coefficient against doping and temperature", "of": {"carriers": "electrons"}, "method": {"name": "Boltzmann equation at a constant relaxation time, on HSE06's bands with spin–orbit coupling, as our own script fitted them to its levels and r²SCAN's", "program": "The DFT code and BoltzTraP2 26.3.1", "known_error": "In our only tests with gaps over 1 eV in r²SCAN, on three oxides and TiCoSb, whose gaps reach 2.2 eV, it fell short of all 14 measured coefficients, typically by a third."}, "notes": ["BoltzTraP2 interpolated the bands from 50 k-points that symmetry leaves distinct, and misses further points near the edges by about 1 meV.", "Each mass is that of one parabolic band with as many electrons and the same conductivity or Seebeck coefficient.", "The values without an axis are for grains of all orientations side by side.", "While one sign of carrier conducts, the coefficient depends on how the relaxation time changes with energy, and not on its length. The second set of values has scattering in proportion to the density of states, which in doped crystals missed measurements by more, nearly always falling short, and sometimes had the wrong sign.", "Doping only moves the Fermi level in the static crystal's bands, which is crude at 10²¹ per cm³. Phonon drag and polarons are left out, and whether the crystal can be so doped or so heated isn't calculated.", "The remaining notes are on the crystal's structure and ground state.", "The gap in r²SCAN is typically 20 to 30% too narrow, by our tests."], "caution": "Some of these results are doubtful; see the notes after them.", "structure": {"cell": {"a": 7.224, "c": 5.834}, "sites": [["Ca", "1a", 0, 0, 0], ["Ca", "2d", "1/3", "2/3", 0.1184], ["P", "6g", 0.1779, 0.3966, 0.6172], ["O", "6g", 0.0748, 0.3605, 0.8532], ["N", "2d", "1/3", "2/3", 0.5878], ["N", "6g", 0.0334, 0.3338, 0.3896]], "relaxed_in": "r²SCAN", "starting_structure": "a guess, made by putting other elements into another crystal's structure, and relaxing or resizing it with learned potentials"}, "values": {"net_doping_per_cm3": [1e+18, 1e+19, 1e+20, 1e+21], "seebeck_coefficient_microvolt_per_K": {"300 K": [-461, -266, -103, -52], "600 K": [-566, -369, -189, -84], "900 K": [-641, -443, -255, -107]}, "seebeck_coefficient_with_scattering_by_density_of_states_microvolt_per_K": {"300 K": [-404, -212, -57, 38], "600 K": [-493, -296, -112, 20], "900 K": [-554, -356, -165, -9]}, "seebeck_coefficient_by_axis_microvolt_per_K": {"a": {"300 K": [-458, -264, -99, -50], "600 K": [-559, -363, -182, -79], "900 K": [-633, -435, -247, -101]}, "c": {"300 K": [-465, -271, -109, -55], "600 K": [-576, -379, -200, -91], "900 K": [-652, -455, -266, -115]}}, "conductivity_over_relaxation_time_1e18_per_ohm_m_s": {"300 K": [0.033, 0.33, 3.0, 16], "600 K": [0.027, 0.27, 2.5, 15], "900 K": [0.021, 0.2, 1.9, 12]}, "conductivity_over_relaxation_time_by_axis_1e18_per_ohm_m_s": {"a": {"300 K": [0.032, 0.31, 2.7, 14], "600 K": [0.025, 0.25, 2.2, 12], "900 K": [0.018, 0.18, 1.7, 10]}, "c": {"300 K": [0.037, 0.37, 3.4, 22], "600 K": [0.032, 0.32, 3.0, 20], "900 K": [0.025, 0.25, 2.4, 17]}}, "fermi_level_above_the_conduction_band_bottom_eV": {"300 K": [-0.07, -0.01, 0.09, 0.28], "600 K": [-0.21, -0.09, 0.05, 0.25], "900 K": [-0.39, -0.21, -0.02, 0.22]}, "conductivity_mass_in_electron_masses": {"300 K": [0.84, 0.85, 0.95, 1.7], "600 K": [1.0, 1.0, 1.1, 1.9], "900 K": [1.4, 1.4, 1.5, 2.3]}, "seebeck_mass_in_electron_masses": {"300 K": [0.78, 0.78, 0.8, 1.8], "600 K": [0.88, 0.88, 0.94, 1.5], "900 K": [1.0, 1.0, 1.1, 1.3]}, "highest_power_factor_over_relaxation_time_1e10_W_per_m_K2_s": {"300 K": 4.5, "600 K": 11, "900 K": 16}, "doping_at_that_power_factor_per_cm3": {"300 K": 1e+21, "600 K": 7e+20, "900 K": 5e+20}, "seebeck_coefficient_at_that_power_factor_microvolt_per_K": {"300 K": -52, "600 K": -96, "900 K": -151}, "with_a_coefficient_of_at_least_100_microvolt_per_K": {"highest_power_factor_over_relaxation_time_1e10_W_per_m_K2_s": {"300 K": 3.3, "600 K": 11}, "doping_at_that_power_factor_per_cm3": {"300 K": 5e+19, "600 K": 6e+20}, "seebeck_coefficient_at_that_power_factor_microvolt_per_K": {"300 K": -140, "600 K": -101}}, "gap_of_these_bands_eV": 5.77}, "ground_state": {"method": "r²SCAN", "program": "dft", "energy_above_hull_meV_per_atom": 4, "magnetic_order": "none"}, "notes_on_the_results": {"notes": ["The bands are r²SCAN's, corrected by a fit to HSE06's own levels at 36 k-points. Near the edges the fit misses a point that is left out of it by about 2 meV, on average.", "The bands have a gap of 5.77 eV, against a gap of 4.83 eV in r²SCAN with spin–orbit coupling.", "Within 0.3 eV of their bottom, the conduction bands have minima at Γ (one valley) and at a point near k = (0.67, −0.33, 0.33) (2 valleys, 0.25 eV higher). Here k is in the reciprocal axes of the conventional cell. Valleys with a barrier of under 15 meV between them count as one.", "The highest power factor is sought among the dopings of 10¹⁷ to 10²¹ per cm³ that give the coefficient the carriers' own sign, and leave the Fermi level within 0.5 eV of the gap. At 300 K it is still rising at one of those limits. At 300 and 600 K its coefficient is under 100 μV/K in size, so the carriers' own conduction of heat would leave a poor thermoelectric."]}, "run_times": {"this_property": ["r²SCAN+SOC single point with band energies, 4 runs (23 atoms, 4×4×4 k-mesh): from 12 s (bands at 6 k-points) to 27 s (bands at 50 k-points) on 16 vCPUs (AMD EPYC), summing to 70 s.", "Gaussian-process model of a hybrid's correction to the bands, 3 runs: 1 s each on 4 vCPUs (Intel Xeon), summing to 3 s.", "HSE06+SOC single point with band energies, 2 runs (23 atoms, 18 k-points, light settings): 2.9 min (bands at 12 k-points) and 4.2 min (bands at 18 k-points) on 16 vCPUs (AMD EPYC).", "BoltzTraP2, band interpolation and Boltzmann transport (23 atoms, 11 bands, 50 irreducible k-points): 4 s on 4 vCPUs (Intel Xeon).", "BoltzTraP2, band interpolation and search for valleys (23 atoms, 11 bands, 50 irreducible k-points): 3 s on 4 vCPUs (AMD EPYC).", "Together these used 2.2 vCPU-hours."]}}